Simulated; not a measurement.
{"formula": "KTlBr2", "space_group": "P4/mmm", "property": "electric field gradients and quadrupole couplings", "method": {"name": "r²SCAN+rVV10", "program": "dft", "known_error": "In our tests on 74 crystals, 83 quadrupole couplings of various elements lay typically 10% from the measured ones, and within 25% four times in five, though small ones can be far off."}, "notes": ["The gradients are for atoms at rest. Vzz is the tensor's principal value of largest size. A coupling is the size of eQVzz/h, for the isotope's tabulated quadrupole moment Q (Stone, IAEA, INDC(NDS)-0833, 2021). A site's number counts its element's sites in the structure's order.", "Spin–orbit coupling is left out, which can move the gradients at and beside Tl. In our tests it moved some heavy elements' by next to nothing, and Bi's in Bi₂Se₃ by over half.", "We haven't compared a gradient at Tl with measurement, so the known error doesn't cover it.", "The remaining notes are on the crystal's structure and ground state.", "Without spin–orbit coupling, the gap in r²SCAN+rVV10 of a halide of Tl or Pb is typically about 10% too narrow.", "With spin–orbit coupling a gap in r²SCAN+rVV10 is usually too narrow, so it needn't be nearer the real one than the gap without."], "structure": {"cell": {"a": 4.649, "c": 6.568}, "sites": [["K", "1a", 0, 0, 0], ["Tl", "1d", 0.5, 0.5, 0.5], ["Br", "1b", 0, 0, 0.5], ["Br", "1c", 0.5, 0.5, 0]], "relaxed_in": "r²SCAN+rVV10", "starting_structure": "a calculated one from the Open Quantum Materials Database"}, "values": {"sites": {"K": {"Vzz_1e21_V_per_m2": 0.024, "asymmetry": 0.0, "isotope": "39K", "quadrupole_coupling_size_MHz": 0.035, "highest_NQR_line_MHz": 0.017}, "Tl": {"Vzz_1e21_V_per_m2": -0.53, "asymmetry": 0.0}, "Br1": {"Vzz_1e21_V_per_m2": -4.4, "asymmetry": 0.0, "Vzz_axis": "along c (towards a neighbouring K)", "isotope": "79Br", "quadrupole_coupling_size_MHz": 32.9, "highest_NQR_line_MHz": 16.4}, "Br2": {"Vzz_1e21_V_per_m2": 4.62, "asymmetry": 0.0, "Vzz_axis": "along c (towards a neighbouring Tl)", "isotope": "79Br", "quadrupole_coupling_size_MHz": 34.5, "highest_NQR_line_MHz": 17.2}}}, "ground_state": {"method": "r²SCAN+rVV10", "program": "dft", "energy_above_hull_meV_per_atom": 14, "magnetic_order": "none"}, "notes_on_the_results": {"notes": ["By Löwdin's projections, Br1's p orbital along the axis of Vzz holds 1.91 electrons, and the two across it 1.79 each on average; Br2's p orbital along the axis of Vzz holds 1.79 electrons, and the two across it 1.92 each on average. These counts move charge from anions to cations, so they compare only between sites with like neighbours, and to about 0.03 electron. In our tests an imbalance of under 0.2 electron followed the gradient poorly."]}, "run_times": {"this_property": ["r²SCAN+rVV10 single point with electric field gradients (4 atoms, 256 k-points): 8 s on 4 vCPUs (Intel Xeon).", "r²SCAN+rVV10 single point (4 atoms, 256 k-points): 11 s on 4 vCPUs (Intel Xeon).", "Together these used 76 vCPU-seconds."]}}